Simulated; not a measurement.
{"formula": "ZnCr5Se8", "space_group": "F-43m", "property": "lattice thermal conductivity", "of": {"temperature_K": 300}, "method": {"name": "the phonons' Boltzmann equation with three-phonon, four-phonon and isotope scattering but none by electrons or spins, and wave-like tunnelling between branches, on forces from r²SCAN", "program": "The DFT code, phono3py 4.13 and FourPhonon 1.3, with our own scripts for the force constants", "known_error": "In our test on six metals, against the lattice's part in published calculations that have the electrons' scattering, three came within 15% and three were about 2 to 4 times too high, and four carbides and nitrides that we checked for their high values were 4 to 9 times too high."}, "notes": ["The crystal is taken as perfectly ordered, and any mixing of its elements on one kind of site, as in a solid solution, would usually lower the conductivity, and greatly if their masses differ widely.", "The conductivity is a mean over directions, for the perfect lattice as it is at 0 K, whether or not that survives to this temperature.", "The force constants were fitted to the forces in 56 randomly displaced supercells, without the long-range forces of Born charges, which need a gap.", "The forces are those of the ferromagnetic state that was calculated, at 0 K. Heat that the spins carry is left out, and so is their scattering of phonons. That scattering would lower the lattice's part, above all where the spins are disordered.", "In r²SCAN the crystal has no gap, or one of under 0.1 eV. Heat that electrons carry, which is most of a good metal's, is left out, and so is their scattering of phonons. In our test, InAs, InSb and black phosphorus, whose calculated gaps are under 0.1 eV, came within 13% of their measured conductivities. Cu, TiC and θ-TaN came within 15% of the lattice's part in published calculations that have that scattering, but W was 4 times as high. Al was about 2 to 3.5 times as high as published even without it. TiN, HfN, TaC and NbC, which were checked for their high values, were 4 to 9 times as high as published lattice parts.", "The strongest bonds set the cubic forces' share, which says little of a loosely held atom.", "The carriers' medians are weighted by the heat that each mode carries, and that of the free path needn't be the product of the other two. These medians follow whichever modes still carry the heat, so more scattering can raise them.", "Branches are counted from the lowest at each wavevector.", "The phonons' mesh has 729 wavevectors, and a listed mode's share of the heat is that of all its equivalent wavevectors together. The modes nearest Γ also stand for the longer waves that the mesh misses, so their shares, and those of the lowest frequencies, depend on the mesh.", "Tunnelling between branches is in the conductivity, and is left out of the shares of the heat and of the medians.", "An element's sites are numbered in the order in which the structure lists them.", "The heat capacity and the diffusivity too are the vibrations' alone.", "The supercells' electrons are smeared by 0.2 eV, which weakens any anomaly that comes from the Fermi surface.", "Wavevectors q are in the reciprocal axes of the conventional cell.", "The remaining notes are on the crystal's structure and ground state.", "Without a U, r²SCAN can turn an insulating sulfide or selenide with moments into a metal, as r²SCAN did GaV₄S₈ in our tests, though most such metals had no gap in HSE06 either.", "r²SCAN can give a metal moments that are too large, or that the real one lacks, and can choose the wrong order.", "r²SCAN's large moments on Cr made several metals' volumes over 5% too large in our tests."], "caution": "Some of these results are doubtful; see the notes after them.", "values": {"conductivity_W_per_m_K": 5.3, "isotopically_pure_conductivity_W_per_m_K": 5.4, "conductivity_in_100_nm_grains_W_per_m_K": 3.0, "frequency_below_which_heat_is_carried_in_100_nm_grains_cm-1": {"50%": 54, "90%": 128}, "percent_of_heat_by_the_lowest_three_branches_in_100_nm_grains": 73, "lattice_thermal_diffusivity_mm2_per_s": 2.9, "isochoric_heat_capacity_MJ_per_m3_K": 1.84, "heat_carriers": {"median_free_path_nm": 71, "median_speed_km_per_s": 2.4, "median_lifetime_ps": 21, "percent_of_heat_capacity_that_carries_half_the_heat": 0.72}, "frequency_below_which_heat_is_carried_cm-1": {"50%": 42, "90%": 96}, "percent_of_heat_by_frequency_cm-1": {"0 to 20": 11, "20 to 40": 36, "40 to 60": 28, "60 to 80": 10, "80 to 100": 5, "100 to 120": 3, "120 to 140": 3, "over 140": 4}, "percent_of_heat_by_branch": {"1": 20, "2": 33, "3": 31, "4": 2, "5": 2, "6": 2, "7 to 42": 10}, "modes_that_carry_the_most_heat": [{"branch": 3, "at": "q = (1/9, 1/9, 1/9)", "equivalent_wavevectors": 8, "frequency_cm-1": 29, "speed_km_per_s": 4.7, "lifetime_ps": 100, "percent_of_heat": 12.1}, {"branch": 2, "at": "q = (2/9, 2/9, 0)", "equivalent_wavevectors": 12, "frequency_cm-1": 24, "speed_km_per_s": 2.4, "lifetime_ps": 120, "percent_of_heat": 4.4}, {"branch": 3, "at": "q = (1/3, 1/9, 1/9)", "equivalent_wavevectors": 24, "frequency_cm-1": 50, "speed_km_per_s": 4.1, "lifetime_ps": 22, "percent_of_heat": 4.3}, {"branch": 1, "at": "q = (2/9, 0, 0)", "equivalent_wavevectors": 6, "frequency_cm-1": 17, "speed_km_per_s": 2.4, "lifetime_ps": 180, "percent_of_heat": 4.1}, {"branch": 2, "at": "q = (2/9, 0, 0)", "equivalent_wavevectors": 6, "frequency_cm-1": 17, "speed_km_per_s": 2.4, "lifetime_ps": 180, "percent_of_heat": 4.1}, {"branch": 3, "at": "q = (2/9, 2/9, 0)", "equivalent_wavevectors": 12, "frequency_cm-1": 44, "speed_km_per_s": 4.1, "lifetime_ps": 29, "percent_of_heat": 3.2}, {"branch": 2, "at": "q = (1/3, 1/9, 1/9)", "equivalent_wavevectors": 24, "frequency_cm-1": 26, "speed_km_per_s": 2.2, "lifetime_ps": 55, "percent_of_heat": 3.2}, {"branch": 3, "at": "q = (2/9, 0, 0)", "equivalent_wavevectors": 6, "frequency_cm-1": 29, "speed_km_per_s": 4.0, "lifetime_ps": 39, "percent_of_heat": 2.4}], "heat_capacity_weighted_anharmonic_linewidth_percent_of_frequency": 0.99, "cubic_forces_at_classical_thermal_displacements_percent_of_harmonic": 19, "four_phonon_percent_of_heat_carrying_phonons_scattering": 5, "tunnelling_percent_of_conductivity": 4}, "structure": {"cell": {"a": 10.573}, "sites": [["Zn", "4a", 0, 0, 0], ["Cr", "4c", 0.25, 0.25, 0.25], ["Cr", "16e", 0.625, 0.625, 0.625], ["Se", "16e", 0.3847, 0.3847, 0.3847], ["Se", "16e", 0.8656, 0.8656, 0.8656]], "relaxed_in": "r²SCAN", "starting_structure": "a calculated one from the Alexandria database"}, "ground_state": {"method": "r²SCAN", "program": "dft", "energy_above_hull_meV_per_atom": 27, "magnetic_order": "ferromagnetic"}, "notes_on_the_results": {"notes": ["Its phonons live so long that scattering by electrons, which is left out, may well dominate. So the conductivity may be several times too high, and fall too fast with temperature.", "The conductivity would be 5% higher without four-phonon scattering, and 3% lower in the relaxation-time approximation.", "Our own correction for the longest sound waves, which phono3py's mesh samples poorly, gives 13% of the conductivity.", "The grains' walls are taken to scatter every phonon. The conductivity in grains includes 0.20 W/(m K) of tunnelling, which was calculated again with the walls' scattering added to the modes' widths.", "Tunnelling isn't calculated again for the mean values without four-phonon scattering and with one isotope of each element, but is held at 0.22 W/(m K).", "By the fitted force constants, the lowest optical mode at Γ is 95 cm⁻¹, with 73% of its kinetic energy on Se (39% on Se1 and 34% on Se2) and 27% on Cr (27% on Cr2); and the lowest mode of the waves that double the cell, at L, is 41 cm⁻¹, moving the atoms mostly across the wavevector, with 72% of its kinetic energy on Se (40% on Se1 and 32% on Se2) and 24% on Cr (21% on Cr2). A mode can be low because its atoms are heavy, so these shares needn't show which atom is held most loosely. But a separate calculation by frozen waves gave 30 cm⁻¹ for the lowest mode of the waves that double the cell. So at least one of the two calculations is off there, and the conductivity may be too.", "A separate calculation of its harmonic spectrum, by frozen waves, found no imaginary mode at its own wavevectors.", "The remaining notes are on the crystal's structure and ground state.", "The gap depends on the magnetic order: on the k-points of the final runs in r²SCAN, an order with opposed spins at +19.4 meV per Cr has a gap of about 0.4 eV, where the given order has none.", "The Cr ions lie on a symmetry axis and, by a rough count from the net moment, may have their d level partly filled, and no run started from a Jahn–Teller distortion that alternates from ion to ion. So r²SCAN could have missed a gap that needs such a distortion, or an order of the orbitals or charges.", "The ground state's Fermi level lies about 0.4 eV below a gap of about 0.3 eV, with 1 hole between them for every 14 atoms."]}, "run_times": {"this_property": ["Drawing of randomly displaced supercells: 1 s on 4 vCPUs (AMD EPYC).", "r²SCAN single point, 60 runs (spin-polarised): from 58 s (42 atoms, 24 k-points) to 4.0 min (70 atoms, 30 k-points) on 16 vCPUs (AMD EPYC), summing to 2.0 h.", "phono3py and FourPhonon, phonon Boltzmann transport with three-phonon scattering and randomly sampled four-phonon processes, after a fit of force constants to given forces (14 atoms, 729 three-phonon q-points): 1.9 min on 16 vCPUs (AMD EPYC).", "Together these used 32 vCPU-hours."]}}